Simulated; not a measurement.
{"formula": "MgAl2O4", "space_group": "Pnma", "property": "point defect", "of": {"defect": "interstitial Al"}, "method": {"name": "r²SCAN supercell at one k-point, searched from several starting structures in PBEsol, corrected for its size, and set against HSE06's band edges", "program": "VASP 6.6.1, with our DFT code for the band edges and the permittivity, and pydefect 0.10.1 for the correction", "known_error": "This sort of defect wasn't checked systematically, but donors' levels deeper than 0.1 eV were 0.4 eV from measured ones on average, and anion vacancies' 0.6 eV; formation energies were 0.5 eV off for Schottky and Frenkel pairs, nearly all in halides, and a like calculation of neutral oxygen vacancies was 0.8 eV off."}, "notes": ["Charges from +3 to +1 were calculated, in a supercell of 112 atoms whose images lie 10.3 Å apart. There, at one mean-value k-point, away from Γ, VASP relaxed nine defect structures with PBEsol, and then, with r²SCAN, the best at each charge that the defect held. A relaxation stops, often at its first step in the second functional, once it is predicted to gain under 4 meV more in the first or 8 meV in the second, and that gain is counted. One that runs out of steps may have up to 50 meV left. The size correction (after Kumagai and Oba) uses a static permittivity of 12 to 20 by axis.", "The remaining notes are on the crystal's structure and ground state.", "The measured crystal that matches it was made under high pressure, and may be only metastable at normal pressure.", "A real form can lie above another if it is made at high pressure or temperature. DFT can also misrank two forms, as r²SCAN puts rutile above anatase, and hcp Co above bcc.", "The gap in r²SCAN is typically 20 to 30% too narrow, by our tests."], "caution": "Some of these results are doubtful; see the notes after them.", "structure": {"cell": {"a": 8.661, "b": 2.784, "c": 9.932}, "sites": [["Mg", "4c", 0.2451, 0.25, 0.1524], ["Al", "4c", 0.0585, 0.25, 0.3834], ["Al", "4c", 0.0868, 0.25, 0.8967], ["O", "4c", 0.0883, 0.25, 0.5706], ["O", "4c", 0.2992, 0.25, 0.8315], ["O", "4c", 0.3799, 0.25, 0.5292], ["O", "4c", 0.4638, 0.25, 0.2838]], "relaxed_in": "r²SCAN", "starting_structure": "a measured one from the Crystallography Open Database"}, "values": {"host_band_gap_eV": 7.13, "stable_charges": [3, 2, 1, 0], "further_charges_may_be_stable": true, "transition_levels": [{"charges": "+3/+2", "above_valence_band_eV": 4.75, "below_conduction_band_eV": 2.39}, {"charges": "+2/+1", "above_valence_band_eV": 5.88, "below_conduction_band_eV": 1.25}, {"charges": "+1/0", "above_valence_band_eV": 7.11, "below_conduction_band_eV": 0.02, "kind": "shallow donor"}], "formation_energy_with_fermi_level_at_valence_band_top_eV": {"+3": -6.27, "+2": -1.53, "+1": 4.36, "0": 11.46}, "formation_energy_with_fermi_level_in_mid_gap_eV": 4.43, "growth_for_these_energies": {"favours_the_defect": "most", "chemical_potentials_from_elements_at_0_K_eV": {"Al": 0.0}, "in_equilibrium_with": ["the phases into which the crystal would decompose, in its place", "elemental Al"]}, "opposite_growth": {"chemical_potentials_from_elements_at_0_K_eV": {"Al": -6.62}, "in_equilibrium_with": ["the phases into which the crystal would decompose, in its place", "O₂ gas at 1000 K and 1 bar", "solid MgO from the Materials Project", "solid Mg₃Al₁₄O₂₄ from the Materials Project"], "adds_to_formation_energy_eV": 6.62}, "unpaired_electrons": {"+3": 0, "+2": 1, "+1": 0}, "capture_of_a_carrier": {"charge_before": 2, "captures": "hole", "zero_phonon_line_eV": 4.75, "relaxation_energy_eV": 1.95, "mean_phonon_energy_meV": 71, "huang_rhys_factor": 27.6, "classical_barrier_to_nonradiative_capture_eV": 1.01, "emission_peak_if_radiative_eV": 2.8, "emission_width_at_300_K_eV": 0.93}}, "ground_state": {"method": "r²SCAN", "program": "our DFT code", "energy_above_hull_meV_per_atom": 90, "magnetic_order": "none"}, "notes_on_the_results": {"notes": ["Aligned by the mean electrostatic potential, HSE06's valence-band top lies 0.88 eV below r²SCAN's, and its conduction-band bottom 0.03 eV above r²SCAN's, whose gap is 6.23 eV with the supercell's settings. Unless it is said below, a deep level stays put while those edges move, so its depth changes by that edge's shift.", "The level (+1/0) is shallow: no supercell had that charge, and a hydrogen-like model with a calculated band mass of 0.39 free-electron masses binds it by roughly 0.025 eV.", "At a charge of +3, it has 5 O at 1.73 to 1.83 Å, and one Mg atom has moved 0.7 Å away from it. At a charge of +2, with one unpaired electron and 55% of the atoms' spin on one Mg and one Al, it has 5 O at 1.82 to 1.90 Å, and one Mg atom has moved 1.0 Å away from it. At a charge of +1, it has 5 O at 1.89 to 1.98 Å and 1 Mg at 2.22 Å, and one Mg atom has moved 1.1 Å away from it.", "These energies put the crystal 49 meV per atom above its competing phases of other formulas, so it is taken as level with them, which narrows the chemical potentials' range or fixes them.", "At a charge of +2 the defect can capture a hole from the valence-band top, which frees 4.75 eV. The atoms then move, by 2.7 amu^½ Å in mass-weighted distance, and give 1.95 eV to phonons, so the emission peaks at 2.80 eV. Of that relaxation, 0.48 eV is the correction for the cell's size, mostly for the ions' polarisation beyond it. The motion and its forces are only those within the cell. By the forces that set off that motion, the phonons' mean energy is 71 meV, and so the Huang–Rhys factor is 28. That makes the band 0.87 eV wide at half its height in the cold, and 0.93 eV at 300 K. The two states' parabolas cross 1.0 eV up, which is the classical barrier to capture without light. Any error in HSE06's gap passes into these energies. Stiff modes rule the phonons' mean energy, so the Huang–Rhys factor is a lower bound. The hole is taken from its band's edge, though by this method it first traps itself in this crystal, by 1.00 eV, which would lower the zero-phonon line by as much. In our tests in GaN, this method's emission peaks were 0.15 to 0.9 eV too low.", "No run was made at a charge of 0, so a deeper state there isn't ruled out. No run was made at a negative charge, since the search stops where PBEsol shows no level of the defect's own for more electrons, so such a state isn't ruled out. No search was made for a distortion that traps its electron on the host's atoms, and one so light is taken to stay free.", "O₂ is taken as no richer than at 1000 K and 1 bar, and all else is at 0 K. With the Fermi level less than 2.09 eV above the valence-band top its energy is below zero, so it would form until it had pushed the Fermi level back.", "The size correction reaches 1.7 eV, so the energy at a charge of +3 is less sure. Each charge's spin was chosen at a k-point that splits degenerate levels, and in PBEsol unless another came close there, so a higher one may be the true one. Only its likeliest places were calculated, so a lower one may have been missed. Only the nearest neighbours are listed, so longer bonds may be left out. HSE06 often makes so wide a gap too narrow, by a few tenths of an eV or, in the widest, by over 2 eV, so levels may lie further from one edge or both than is given, and one just inside the true gap may be missed. The edges' error also passes into the formation energies of charged states, and of those with a shallow or localised carrier.", "The remaining notes are on the crystal's structure and ground state.", "The crystal lies 90 meV per atom above another structure of this formula, a measured one (COD 9005807) in space group Fd-3m."]}, "run_times": {"this_property": ["Our DFT code, r²SCAN single point (28 atoms, 40 k-points): 9 s on 4 vCPUs (AMD EPYC).", "Our DFT code, HSE06 single point (28 atoms, 24 k-points): 32 s on 16 vCPUs (AMD EPYC).", "Our DFT code, r²SCAN single point with band energies (28 atoms, 108 k-points, bands at 4 k-points): 39 s on 4 vCPUs (Intel Xeon).", "Our DFT code, r²SCAN DFPT Γ-point phonons, permittivity and Born charges with their ground state (28 atoms, 40 k-points, further k-points of its own for the field's response): 45 s on 16 vCPUs (AMD EPYC).", "pydefect, finite-size charge corrections, 14 runs: 2 s each on 4 vCPUs (Intel Xeon), summing to 28 s.", "Its runs, timed or not, include those on the perfect crystal, and any on an element, but not those behind its hull of competing phases."]}}